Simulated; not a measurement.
{"formula": "PdSO4", "space_group": "C2/c", "property": "point defect", "of": {"defect": "Cl on O's site", "site": ["O", "8f", 0.0135, 0.2173, 0.0932]}, "method": {"name": "r²SCAN supercell at one k-point, searched from several starting structures in PBEsol, relaxed in VASP, given its energies by single points in our DFT code, corrected for its size, and set against HSE06's band edges", "program": "VASP 6.6.1 for the supercells' structures, with our DFT code for their energies, our DFT code for the band edges and the permittivity, and pydefect 0.10.1 for the correction", "known_error": "Twenty donors' levels were 0.15 eV from measured ones on average, but the seven deeper than 0.1 eV were 0.4 off and the worst 1.4; formation energies were 0.5 eV off for Schottky and Frenkel pairs, nearly all in halides, and a like calculation of neutral oxygen vacancies was 0.8 eV off. All those tests but the oxygen vacancies' had VASP's energies for the supercells, and not our DFT code's. The cells weren't relaxed again in our DFT code, which would usually change the energies only slightly. A capture's relaxation and emission peak are more sensitive to that."}, "notes": ["Charges from +1 to −1 were calculated, in a supercell of 48 atoms whose images lie 9.6 Å apart. There, at one mean-value k-point, away from Γ, VASP relaxed twelve defect structures with PBEsol, and then, with r²SCAN, the best at each charge that the defect held. A relaxation stops, often at its first step in the second functional, once it is predicted to gain under 4 meV more in the first or 8 meV in the second, and that gain is counted. One that runs out of steps may have up to 50 meV left. The size correction (after Kumagai and Oba) uses a static permittivity of 5.1 to 6.4 by axis. Of two sites it is on the one that is lowest at a charge of +1, by 0.07 eV in PBEsol. Its other charges were started only there, and on another site its levels may differ.", "Only the nearest neighbours are listed, so longer bonds may be left out. In such a compound of Pd, HSE06's gap may be too wide as well as too narrow, and the levels' depths err with it. The edges' error also passes into the formation energies of charged states, and of those with a shallow or localised carrier.", "The remaining notes are on the crystal's structure and ground state.", "In our tests on compounds of Rh, Ir, Pd, Pt or Au with oxygen or a halogen, the gap in r²SCAN was typically 30 to 50% narrower than HSE06's, which may itself be too wide."], "caution": "Some of these results are doubtful; see the notes after them.", "values": {"host_band_gap_eV": 3.15, "stable_charges": [1, 0, -1], "transition_levels": [{"charges": "+1/0", "above_valence_band_eV": 1.69, "below_conduction_band_eV": 1.46}, {"charges": "0/-1", "above_valence_band_eV": 2.14, "below_conduction_band_eV": 1.01}], "formation_energy_with_fermi_level_at_valence_band_top_eV": {"+1": 0.66, "0": 2.35, "-1": 4.5}, "formation_energy_with_fermi_level_in_mid_gap_eV": 2.24, "growth_for_these_energies": {"favours_the_defect": "most", "chemical_potentials_from_elements_at_0_K_eV": {"Cl": -1.2, "O": -1.36}, "in_equilibrium_with": ["Cl₂ gas at 1000 K and 1 bar", "solid PdS from the Materials Project"]}, "unpaired_electrons": {"+1": 0, "0": 1, "-1": 0}, "capture_of_a_carrier": {"charge_before": 0, "captures": "hole", "zero_phonon_line_eV": 1.69, "relaxation_energy_eV": null, "mean_phonon_energy_meV": null, "huang_rhys_factor": null, "classical_barrier_to_nonradiative_capture_eV": null, "emission_peak_if_radiative_eV": null, "emission_width_at_300_K_eV": null}}, "structure": {"cell": {"a": 7.471, "b": 6.02, "c": 7.691, "beta": 99.67}, "sites": [["Pd", "4c", 0.25, 0.25, 0], ["S", "4e", 0, 0.0779, 0.25], ["O", "8f", 0.0135, 0.2173, 0.0932], ["O", "8f", 0.1682, 0.0577, 0.7856]], "relaxed_in": "r²SCAN", "starting_structure": "a calculated one from the Materials Project"}, "ground_state": {"method": "r²SCAN", "program": "our DFT code", "energy_above_hull_meV_per_atom": 9, "magnetic_order": "none"}, "notes_on_the_results": {"notes": ["Aligned by the mean electrostatic potential, HSE06's valence-band top lies 1.03 eV below r²SCAN's, and its conduction-band bottom 0.70 eV above r²SCAN's, whose gap is 1.43 eV with the supercell's settings. Unless it is said below, a deep level stays put while those edges move, so its depth changes by that edge's shift.", "The formation energies and levels are from single points in our DFT code with r²SCAN, at the same k-point, on the structures that VASP relaxed: the perfect cell's and the defect's at charges of +1, 0 and −1. The elements' energies are our DFT code's too, as the chemical potentials are. The structures, the spins, the orbitals that decide which states count and the relaxation that follows a capture are VASP's. So are r²SCAN's own gap and band edges above.", "At a charge of +1, it has 1 S at 2.10 Å and 1 Pd at 2.26 Å, where O had 1 S at 1.49 Å and 1 Pd at 2.03 Å, and lies 0.6 Å off the site. At a charge of 0, with one unpaired electron and 60% of the atoms' spin on one S, one Cl and one Pd, it has 1 Pd at 2.23 Å and 1 S at 2.52 Å, where O had 1 S at 1.49 Å and 1 Pd at 2.03 Å, and lies 1.0 Å off the site. At a charge of −1, it has 1 Pd at 2.23 Å, where O had 1 S at 1.49 Å and 1 Pd at 2.03 Å (of which 1 S is now 2.81 Å away), and lies 1.3 Å off the site.", "At a charge of 0 the defect can capture a hole from the valence-band top, which frees 1.69 eV. The energy that the atoms then give to phonons is uncertain, since before they move the captured carrier may lie partly in a band, so it isn't given, and nor is what follows from it. Any error in HSE06's gap passes into these energies.", "Cl₂ and O₂ are taken as no richer than at 1000 K and 1 bar, and all else is at 0 K. The supercell's shape and volume were held, and the strain around this Cl reaches its images, so the formation energies may be too high or too low.", "The remaining notes are on the crystal's structure and ground state.", "The crystal lies 9 meV per atom above another structure of this formula, one from OQMD in space group P4_2/m."]}, "run_times": {"this_property": ["Our DFT code, r²SCAN single point, 5 runs: from 6 s (12 atoms, 63 k-points) to 45 s (48 atoms, 1 k-point, spin-polarised) on 4 vCPUs (Intel Xeon), summing to 1.9 min.", "Our DFT code, HSE06 single point (12 atoms, 108 k-points): 41 s on 16 vCPUs (Intel Xeon).", "Our DFT code, r²SCAN single point with band energies (12 atoms, 108 k-points, bands at 4 k-points): 6 s on 4 vCPUs (AMD EPYC 9R45).", "Our DFT code, r²SCAN DFPT Γ-point phonons, permittivity and Born charges with their ground state (12 atoms, 147 k-points, further k-points of its own for the field's response): 6.8 min on 4 vCPUs (AMD EPYC 7R43).", "pydefect, finite-size charge corrections, 13 runs: 2 to 3 s each on 4 vCPUs (AMD EPYC), summing to 29 s.", "Its runs, timed or not, include those on the perfect crystal, and any on an element, but not those behind its hull of competing phases."]}}